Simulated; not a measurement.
{"formula": "Mn2CrGa", "space_group": "Fm-3m", "property": "relaxed structure and formation energy", "method": {"name": "r²SCAN", "program": "dft", "known_error": "On magnetic metals in our tests, it missed measured formation enthalpies by 0.08 eV per atom and volumes by 2% on average. Its competing phases and elements may have used any of our builds. Put on one zero, their energies agreed within 0.13 meV per atom in nine of ten, but about one magnetic run in fifty ended in another state."}, "notes": ["A learned potential took the relaxation's first steps, and DFT finished it. No distortion of lower symmetry was looked for, except any that an order of spins or orbitals brings, so the crystal may be unstable against one.", "The hull is built from a list of measured and predicted phases of these elements, in the same method. Most of those were relaxed by a learned potential and then loosely by DFT, which in a few left the potential's cell as it was.", "In our tests the cohesive energies of 22 transition metals missed by 0.4 eV per atom on average, and a compound carries its elements' errors in proportion.", "The states at the Fermi level are averaged over about 0.1 eV.", "Our list of phases has no other structure of this formula, so none was compared.", "r²SCAN puts the magnetic metals Cr, Fe and Co too low in energy beside many of their compounds, so one that has been made can seem unstable, most of all where that element is among its competing phases. In our tests, the formation energies of CoSb, Co₂P, Zr₂Co, HfCo₂, FeGe, FeSi and Cr₃Si lay about 0.1 to 0.2 eV per atom above measured ones, but those of Pt's alloys with Cr or Fe (CrPt₃, FePt, FePt₃ and Fe₃Pt) lay about as far below.", "r²SCAN can give a metal moments that are too large, or that the real one lacks, and can choose the wrong order.", "r²SCAN's large moments on Mn made several metals' volumes over 5% too large in our tests."], "structure": {"cell": {"a": 6.141}, "sites": [["Mn", "8c", 0.25, 0.25, 0.25], ["Cr", "4a", 0, 0, 0], ["Ga", "4b", 0.5, 0.5, 0.5]], "relaxed_in": "r²SCAN", "before_relaxation": {"source": "a calculated one from the Alexandria database", "space_group": "Fm-3m", "cell": {"a": 5.753}, "sites": [["Mn", "8c", 0.25, 0.25, 0.25], ["Cr", "4a", 0, 0, 0], ["Ga", "4b", 0.5, 0.5, 0.5]]}}, "values": {"formation_energy_eV_per_atom": -0.153, "energy_above_hull_meV_per_atom": 0, "cohesive_energy_eV_per_atom": 3.35, "band_gap_eV": 0.0, "states_at_fermi_level_per_eV_per_atom": 0.57, "unenhanced_sommerfeld_coefficient_mJ_per_K2_per_mol_of_atoms": 1.33, "density_g_per_cm3": 6.64, "volume_Å3_per_atom": 14.48, "magnetic_order": "ferrimagnetic", "kind_of_order_is_decided_in_this_method": true, "net_moment_μB_per_formula_unit": 4.16, "dimensions_of_bonding": 3, "is_polar": false, "nearest_neighbours_Å": {"Mn–Cr": 2.66, "Mn–Ga": 2.66}, "neighbours": {"Mn": "4 Ga at 2.66 Å, 4 Cr at 2.66 Å and 6 Mn at 3.07 Å", "Cr": "8 Mn at 2.66 Å and 6 Ga at 3.07 Å", "Ga": "8 Mn at 2.66 Å and 6 Cr at 3.07 Å"}, "lowest_mixture_of_other_formulas": [{"formula": "Mn3Ga", "space_group": "I4/mmm", "share_of_atoms": 0.5, "formation_energy_eV_per_atom": -0.172, "structure_is_from": "the Materials Project"}, {"formula": "MnGa", "space_group": "P4/mmm", "share_of_atoms": 0.25, "formation_energy_eV_per_atom": -0.236, "structure_is_from": "the Materials Project"}, {"formula": "Cr", "share_of_atoms": 0.25}], "energy_above_that_mixture_meV_per_atom": -8}, "notes_on_the_results": {"notes": ["The formation energy is relative to antiferromagnetic δ-Mn (lower in r²SCAN than its usual form), antiferromagnetic bcc Cr and α-Ga.", "The relaxed crystal is itself among the listed phases, one built by analogy with a form of Mn₂CrAl."]}, "run_times": {"relaxation_and_ground_state": ["The learned potential PET-OMat, first guess at the structure, which DFT may not use (4 atoms): 9 s on 4 vCPUs (AMD EPYC).", "r²SCAN single point (4 atoms, 6×6×6 k-mesh, spin-polarised): 10 s on 4 vCPUs (AMD EPYC).", "r²SCAN relaxation, 2 runs (4 atoms, 9×9×9 k-mesh, spin-polarised): 6 s (2 steps) and 13 s (6 steps) on 4 vCPUs (AMD EPYC).", "r²SCAN relaxation, 4 runs (spin-polarised): from 7 s (4 atoms, 15×15×15 k-mesh, 4 steps) to 22 s (8 atoms, 360 k-points, 15 steps) on 16 vCPUs (AMD EPYC), summing to 48 s.", "r²SCAN single point, 7 runs (spin-polarised, light settings): from 5 s (4 atoms, 8×8×8 k-mesh) to 9 s (8 atoms, 256 k-points) on 4 vCPUs (AMD EPYC), summing to 47 s.", "r²SCAN single point (8 atoms, 704 k-points, spin-polarised): 10 s on 16 vCPUs (AMD EPYC).", "r²SCAN single point with band energies (4 atoms, 15×15×15 k-mesh, bands at 132 k-points, spin-polarised): 15 s on 4 vCPUs (AMD EPYC).", "Together these used 22 vCPU-minutes."]}}